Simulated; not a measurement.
{"film": "organosilicate glass (SiCOH) with two methyl groups to three Si", "guest": "Ir", "charge": "0", "method": "Plane-wave PAW DFT in our DFT code, at Γ, in fixed periodic cells with one added atom of the guest. Many starts were proposed by a learned potential, and r²SCAN found every structure here, with a cutoff of 330 eV, coarse grids and a held total spin. Energies are single points at those structures, with a free spin and the program's search for lower electronic states, in r²SCAN, r²SCAN+rVV10 and PBEsol at 570 eV, and in HSE06 and DD-PBE0 at 510 eV. (The cutoffs are smooth, and the program's warnings quote their upper ends, 10% higher.) Another method may prefer another site, spin or path than r²SCAN's. DD-PBE0 is PBE0 with 1/ε∞ of exact exchange, here 0.48. A full shell with a wide gap was tested for a magnetic state only in r²SCAN. There is no spin–orbit coupling, and no thermal or zero-point term. A cell's highest filled and lowest empty Kohn–Sham levels are given where they lie at the guest, shifted for its images, which can put them outside the gap.", "cells": "The film is modelled by 5 periodic cells, with no surface, which were chosen from 12 for a low energy and a wide gap. Each was built from chosen groups, with no dangling bond, by Wooten, Winer and Weaire's bond switching on our own rough springs, at a chosen 1.45 g/cm³, so its chemistry is assumed, and a deposited film has more defects. The learned potential PET-MAD-S 1.6 then relaxed each, with or without a brief anneal, and kept whichever of 50 or more local disturbances lowered it, and r²SCAN+rVV10 relaxed it to zero stress. This record uses 4 of them.", "check_against_measurements": "This film and charge haven't been checked. In the method's main check, which it missed, singly charged ions' barriers in SiO₂ and As₂Se₃ were about a quarter too low. Six looser comparisons were from 56% too low to 31% too high, and four disputed or doubtful measurements were missed by factors of 2 to 9.", "known_errors": "Cells' barriers scatter by a median 21% of their mean. A missed chain leaves a barrier too high, and a missed site too low. Searched twice as hard from another seed, 11 barriers under 2.8 eV moved by a mean of 7% (37% at worst). Higher ones are usually too high: 11 moved by a mean of 12% (39% at worst), mostly downwards. The RPA, at r²SCAN's structures, differed from 113 full shells' barriers by a mean of 4%, and VASP's r²SCAN from 14 barriers by 1%. In cells four times as large, 9 barriers at charge +1 moved by a mean of 1.4%, and 3 other saddles weren't found again. Real films have rarer and deeper traps, and other defects, than a few small cells do.", "film_alone": {"atoms_in_a_cell": {"Si": 27, "C": 18, "O": 45, "H": 54}, "density_g_per_cm3": 1.6, "r²SCAN_permittivity_at_Γ_as_a_median_of_three_cells": {"static": 3.08, "optical": 2.09}, "gap_at_Γ_eV": {"r²SCAN": 6.3, "r²SCAN+rVV10": 6.16, "PBEsol": 5.66, "HSE06": 7.13, "DD-PBE0": 9.95}}, "definitions": "A cell's barrier is the highest top on the lowest chain of hops found that takes the guest from its lowest site to a site at least 10 Å away, and counts from the lowest site. The search, in r²SCAN, pulled the guest from the low sites in many directions, ran elastic bands between some of them, converged the saddles that mattered, and relaxed to both sides of each. The other methods were run only at the first site and r²SCAN's one or two highest tops, so they can miss their own highest. It's that atom's own barrier, with no field and no other defect. The charge is the whole cell's, and the barrier has no correction for its images. The film's strain energy is that of its atoms as they stand, with the guest taken away, over the untouched film. Its lasting change compares the last site with the first, each emptied and relaxed. Two of the film's atoms count as bonded up to 0.33 Å over their covalent radii's sum, unless both are Si, Ge, B or P and they share two or more N, O or C neighbours. A bond is listed as broken or made only if their distance also changes by over 0.5 Å, and a metal's contacts with metals, Si or Ge aren't listed.", "this_charge's_mean_energy_over_the_stablest_at_mid-gap_eV": {"r²SCAN": 0.0, "HSE06": 0.0}, "mean_barrier_eV": {"r²SCAN": 2.42, "r²SCAN+rVV10": 2.4, "PBEsol": 2.4, "HSE06": 2.3, "DD-PBE0": 2.09}, "methods_spread_percent_of_r²SCAN's": 14, "methods_agree_on_the_cells'_order": false, "rates": {"about": "log₁₀ of the rate a second of such a move, from each method's mean barrier, with an assumed prefactor of 10¹³ a second, no field, and the film and the charge unchanged. An error of 0.2 eV is 1.5 powers of ten at 400 °C.", "100 °C": {"r²SCAN": -19.7, "r²SCAN+rVV10": -19.4, "PBEsol": -19.4, "HSE06": -18.1, "DD-PBE0": -15.2, "r²SCAN's_slowest_and_fastest_cells": [-26.3, -11.0]}, "400 °C": {"r²SCAN": -5.1, "r²SCAN+rVV10": -5.0, "PBEsol": -5.0, "HSE06": -4.2, "DD-PBE0": -2.6, "r²SCAN's_slowest_and_fastest_cells": [-8.8, -0.3]}}, "by_cell": {"cell 1": {"search": "390 pulls (135 of them drawing together atoms of the film that had lost a bond) and 12 bands met 309 sites and 9 converged saddles, in 22,533 force calls, of which the last 7,536 gained little or nothing.", "barrier_eV": {"r²SCAN": 2.91, "r²SCAN+rVV10": 2.89, "PBEsol": 2.91, "HSE06": 2.66, "DD-PBE0": 2.36}, "r²SCAN": {"lowest_site": {"film's_bonds_changed": {"broken": {"Si–C": 2}}, "neighbours_Å": "C 2.02, C 2.07, Si 2.25, Si 2.29", "guest's_Bader_charge_e": -0.89, "cell's_moment_μB": 1.0, "guest's_Hirshfeld_moment_μB": 0.48, "highest_filled_level": {"over_the_film's_valence_edge_eV": 2.59, "share_on_the_guest": 0.39}, "lowest_empty_level": {"over_the_film's_valence_edge_eV": 3.68, "share_on_the_guest": 0.42}, "film's_strain_energy_eV": 8.44, "atoms_within_3.6_Å_of_the_guest_xyz": "C 1.93 0.48 0.38; C -0.85 -1.24 -1.42; Si -0.61 2.13 -0.41; Si -1.01 -0.25 2.04; H 2.37 0.55 -0.62; H 0.00 -1.87 -1.71; H 2.40 -0.33 0.94; H -1.64 -1.86 -1.01; H -1.19 -0.69 -2.30; H 2.08 1.43 0.90; O -0.38 -1.59 2.72; O -0.06 2.55 -1.89; O -2.22 2.24 -0.41; O -0.70 1.03 2.98; O -2.63 -0.45 1.99; O -0.06 3.27 0.62"}, "highest_top": {"distance_from_the_lowest_site_Å": 2.4, "film's_bonds_changed_since_then": {"made": {"Si–C": 2}}, "neighbours_Å": "H 1.85, Si 2.34, C 2.40", "guest's_Bader_charge_e": -0.12, "cell's_moment_μB": 1.0, "guest's_Hirshfeld_moment_μB": 0.97, "highest_filled_level": {"over_the_film's_valence_edge_eV": 2.54, "share_on_the_guest": 0.7}, "lowest_empty_level": {"over_the_film's_valence_edge_eV": 3.79, "share_on_the_guest": 0.85}, "film's_strain_energy_eV": 2.25, "atoms_within_3.6_Å_of_the_guest_xyz": "H 0.27 0.92 1.58; C 1.18 0.26 1.89; Si -1.39 0.85 -1.69; H -0.32 -1.56 -1.74; H 0.96 -0.81 2.00; C -0.56 -0.61 -2.25; H 2.10 0.48 1.34; O -1.51 2.32 -0.81; H 0.23 -0.35 -2.95; O -2.40 -0.85 1.80; H 2.86 -1.02 -1.01; H -1.50 -0.77 -2.79; H -1.41 -2.95 -0.44; O -2.97 0.37 -1.60; H -2.60 -1.86 -1.16; O 0.72 3.32 0.30; H -1.07 2.02 2.75"}, "hops": [{"top_eV": 2.53, "top_is": "the highest point of a pull or a band, as no saddle converged", "neighbours_at_the_top_Å": "C 2.10, O 2.16, Si 2.24, Si 2.33, C 2.55", "next_site_eV": 0.49, "neighbours_there_Å": "C 2.02, H 2.21, Si 2.21, O 2.48", "guest_moves_Å": 1.4, "film's_largest_move_Å": 2.8, "lesser_sites_passed": 2}, {"top_eV": 2.91, "top_is": "the highest point of a pull or a band, as no saddle converged", "neighbours_at_the_top_Å": "H 1.85, Si 2.34, C 2.40", "next_site_eV": 0.55, "neighbours_there_Å": "C 2.00, Si 2.24, O 2.43", "guest_moves_Å": 5.4, "film's_largest_move_Å": 2.4, "lesser_sites_passed": 5}, {"top_eV": 2.59, "top_is": "the highest point of a pull or a band, as no saddle converged", "neighbours_at_the_top_Å": "O 2.10, H 2.26, Si 2.29, C 2.56", "next_site_eV": 0.45, "neighbours_there_Å": "H 2.00, C 2.00, Si 2.25", "guest_moves_Å": 1.4, "film's_largest_move_Å": 2.3, "lesser_sites_passed": 1}, {"top_eV": 2.39, "top_is": "the highest point of a pull or a band, as no saddle converged", "neighbours_at_the_top_Å": "H 1.54, H 1.56, H 1.94, C 2.02", "next_site_eV": 0.71, "neighbours_there_Å": "H 1.55, H 1.94, C 2.01, H 2.08, H 2.14", "guest_moves_Å": 1.8, "film's_largest_move_Å": 3.3, "lesser_sites_passed": 4}, {"top_eV": 2.19, "top_is": "the highest point of a pull or a band, as no saddle converged", "neighbours_at_the_top_Å": "H 1.51, H 1.76, C 1.96, H 2.15, H 2.21", "next_site_eV": 0.65, "neighbours_there_Å": "H 1.55, H 1.89, C 2.02, O 2.38", "guest_moves_Å": 3.2, "film's_largest_move_Å": 2.2, "lesser_sites_passed": 1}, {"top_eV": 2.74, "top_is": "the highest point of a pull or a band, as no saddle converged", "neighbours_at_the_top_Å": "H 1.52, H 2.00, C 2.11, O 2.53, O 2.56", "next_site_eV": 0.94, "neighbours_there_Å": "H 1.53, H 1.85, C 2.04, O 2.56", "guest_moves_Å": 0.2, "film's_largest_move_Å": 2.1}], "film's_bonds_changed_at_the_end": {"broken": {"C–H": 2}, "made": {"Si–C": 2, "C–H": 1}}, "lasting_change_in_the_film_eV": 0.0}}, "cell 2": {"search": "7 paths that a learned potential proposed, 319 pulls (66 of them drawing together atoms of the film that had lost a bond) and 15 bands met 250 sites and 54 converged saddles, in 20,183 force calls, of which the last 4,429 gained little or nothing.", "barrier_eV": {"r²SCAN": 1.77, "r²SCAN+rVV10": 1.72, "PBEsol": 1.78, "HSE06": 1.75, "DD-PBE0": 1.49}, "r²SCAN": {"lowest_site": {"film's_bonds_changed": {"broken": {"Si–C": 1, "C–H": 1}}, "neighbours_Å": "H 1.56, C 2.02, C 2.11, Si 2.25", "guest's_Bader_charge_e": -0.19, "cell's_moment_μB": 1.0, "guest's_Hirshfeld_moment_μB": 0.56, "highest_filled_level": {"over_the_film's_valence_edge_eV": 2.3, "share_on_the_guest": 0.36}, "lowest_empty_level": {"over_the_film's_valence_edge_eV": 3.43, "share_on_the_guest": 0.44}, "film's_strain_energy_eV": 8.43, "atoms_within_3.6_Å_of_the_guest_xyz": "H -1.07 1.12 -0.20; C 1.00 0.59 -1.66; C 0.07 -1.68 1.28; Si 0.94 1.57 1.31; H -0.97 -1.61 1.63; H 0.67 -0.05 -2.48; H 2.08 0.47 -1.49; H 0.82 1.64 -1.89; O -0.44 -2.42 -1.29; H 0.74 -1.64 2.13; Si 0.24 -3.05 0.08; O 1.87 0.88 2.47; O -0.19 2.52 2.02; H -2.05 1.30 -2.15; O 1.92 2.62 0.51"}, "highest_top": {"distance_from_the_lowest_site_Å": 6.5, "film's_bonds_changed_since_then": {"broken": {"C–H": 2}, "made": {"Si–C": 1, "C–H": 1}}, "neighbours_Å": "H 1.53, H 1.58, C 2.11", "guest's_Bader_charge_e": 0.5, "cell's_moment_μB": 1.0, "guest's_Hirshfeld_moment_μB": 0.88, "highest_filled_level": {"over_the_film's_valence_edge_eV": 1.93, "share_on_the_guest": 0.63}, "lowest_empty_level": {"over_the_film's_valence_edge_eV": 3.19, "share_on_the_guest": 0.71}, "film's_strain_energy_eV": 7.83, "atoms_within_3.6_Å_of_the_guest_xyz": "H -1.01 -0.16 1.13; H 0.80 -1.31 0.37; C -0.18 2.09 0.24; C -0.24 -2.06 -0.67; H -0.86 -1.74 -1.53; H 0.80 2.46 0.57; H -0.95 2.43 0.94; H 0.69 -0.14 2.74; H 0.62 -2.59 -1.08; Si -0.49 2.45 -1.51; O 0.77 1.77 -2.32; O -1.84 1.63 -1.89; Si -1.27 -3.01 0.51; O 3.24 0.47 -0.46; O 2.22 -1.17 -2.28; O -2.62 -2.13 0.68; Si 3.27 -1.04 -1.05; O 2.88 -2.15 0.05"}, "hops": [{"top_eV": 1.18, "neighbours_at_the_top_Å": "H 1.53, H 1.59, C 2.07", "next_site_eV": 0.61, "neighbours_there_Å": "H 1.53, H 1.55, C 2.05, C 2.06", "guest_moves_Å": 3.2, "film's_largest_move_Å": 4.0, "lesser_sites_passed": 4}, {"top_eV": 1.49, "top_is": "the highest point of a pull or a band, as no saddle converged", "neighbours_at_the_top_Å": "H 1.54, C 2.09, O 2.50", "next_site_eV": 0.86, "neighbours_there_Å": "H 1.55, C 2.02, O 2.24, O 2.45", "guest_moves_Å": 2.4, "film's_largest_move_Å": 4.1, "lesser_sites_passed": 2}, {"top_eV": 1.77, "neighbours_at_the_top_Å": "H 1.53, H 1.58, C 2.11", "next_site_eV": 1.17, "neighbours_there_Å": "H 1.52, H 1.53, C 2.12, C 2.15, O 2.60, O 2.61", "guest_moves_Å": 2.3, "film's_largest_move_Å": 3.6, "lesser_sites_passed": 2}, {"top_eV": 1.5, "neighbours_at_the_top_Å": "H 1.53, H 1.57, C 2.12, O 2.56", "next_site_eV": 0.83, "neighbours_there_Å": "H 1.56, H 1.93, C 2.06, O 2.40", "guest_moves_Å": 1.1, "film's_largest_move_Å": 3.5, "lesser_sites_passed": 4}, {"top_eV": 1.43, "neighbours_at_the_top_Å": "H 1.54, H 1.94, C 2.04", "next_site_eV": 1.08, "neighbours_there_Å": "H 1.55, C 1.99, O 2.36", "guest_moves_Å": 2.7, "film's_largest_move_Å": 2.5, "lesser_sites_passed": 1}, {"top_eV": 1.67, "top_is": "the highest point of a pull or a band, as no saddle converged", "neighbours_at_the_top_Å": "H 1.58, C 1.94, O 2.26", "next_site_eV": 1.12, "neighbours_there_Å": "H 1.54, C 2.00, O 2.20, O 2.50", "guest_moves_Å": 0.6, "film's_largest_move_Å": 2.1}], "film's_bonds_changed_at_the_end": {"broken": {"C–H": 1}, "made": {"Si–C": 1, "C–H": 1}}, "lasting_change_in_the_film_eV": -2.7}}, "cell 3": {"search": "4 paths that a learned potential proposed, 202 pulls (55 of them drawing together atoms of the film that had lost a bond) and 6 bands met 199 sites and 24 converged saddles, in 12,526 force calls, of which the last 4,518 gained little or nothing.", "barrier_eV": {"r²SCAN": 2.73, "r²SCAN+rVV10": 2.73, "PBEsol": 2.56, "HSE06": 2.75, "DD-PBE0": 2.77}, "r²SCAN": {"lowest_site": {"film's_bonds_changed": {"broken": {"Si–C": 1}}, "neighbours_Å": "C 2.00, Si 2.21, O 2.33", "guest's_Bader_charge_e": -0.44, "cell's_moment_μB": 1.0, "guest's_Hirshfeld_moment_μB": 0.91, "highest_filled_level": {"over_the_film's_valence_edge_eV": 2.32, "share_on_the_guest": 0.83}, "lowest_empty_level": {"over_the_film's_valence_edge_eV": 3.77, "share_on_the_guest": 0.8}, "film's_strain_energy_eV": 4.22, "atoms_within_3.6_Å_of_the_guest_xyz": "C -0.71 -0.07 -1.87; Si -1.78 1.16 0.63; O 1.12 -0.01 2.05; H -1.44 -0.89 -1.89; H 0.10 -0.31 -2.57; H 0.97 -2.06 -1.30; H -1.23 0.82 -2.23; O 1.25 2.41 1.18; O -1.38 2.76 0.71; H 2.48 0.85 -1.83; O -3.08 1.04 -0.35; O -2.33 0.83 2.14; Si 1.60 1.52 2.48; Si 0.61 -1.24 3.03; O 0.63 -2.58 2.16; Si 0.06 3.46 0.76"}, "highest_top": {"distance_from_the_lowest_site_Å": 3.7, "film's_bonds_changed_since_then": {"made": {"Si–C": 1}}, "neighbours_Å": "H 1.64, H 2.07, Si 2.63", "guest's_Bader_charge_e": -0.01, "cell's_moment_μB": 1.0, "guest's_Hirshfeld_moment_μB": 0.96, "highest_filled_level": {"over_the_film's_valence_edge_eV": 2.73, "share_on_the_guest": 0.75}, "lowest_empty_level": {"over_the_film's_valence_edge_eV": 4.0, "share_on_the_guest": 0.82}, "film's_strain_energy_eV": 2.05, "atoms_within_3.6_Å_of_the_guest_xyz": "H -1.35 0.91 -0.21; H 1.13 -1.73 0.08; C -0.62 2.01 -0.24; H -0.04 2.37 0.62; H -0.10 2.23 -1.19; Si 0.23 -1.21 2.33; C 1.14 -2.16 1.21; O 0.76 0.35 2.62; O -1.39 -1.45 2.39; H 2.20 -2.14 1.45; H 0.77 -3.18 1.05; O -2.89 -1.98 0.20; Si -2.83 -1.29 1.68; O 2.67 1.78 1.56"}, "hops": [{"top_eV": 2.73, "top_is": "the highest point of a pull or a band, as no saddle converged", "neighbours_at_the_top_Å": "H 1.64, H 2.07, Si 2.63", "next_site_eV": 0.6, "neighbours_there_Å": "H 1.56, C 1.85, Si 2.24, O 2.55, O 2.56", "guest_moves_Å": 5.0, "film's_largest_move_Å": 3.9, "lesser_sites_passed": 6}, {"top_eV": 1.4, "top_is": "the highest point of a pull or a band, as no saddle converged", "neighbours_at_the_top_Å": "H 1.56, C 1.91, Si 2.21, O 2.29", "next_site_eV": 0.61, "neighbours_there_Å": "H 1.54, C 1.89, Si 2.23, O 2.43", "guest_moves_Å": 0.7, "film's_largest_move_Å": 2.5}, {"top_eV": 2.21, "neighbours_at_the_top_Å": "H 1.51, C 2.00, O 2.23", "next_site_eV": 1.5, "neighbours_there_Å": "H 1.52, H 1.53, H 2.08, C 2.12, C 2.17", "guest_moves_Å": 3.1, "film's_largest_move_Å": 3.6, "lesser_sites_passed": 3}, {"top_eV": 2.14, "top_is": "the highest point of a pull or a band, as no saddle converged", "neighbours_at_the_top_Å": "H 1.53, H 1.95, C 1.98", "next_site_eV": 0.74, "neighbours_there_Å": "H 1.54, H 1.94, C 2.04, O 2.50", "guest_moves_Å": 1.4, "film's_largest_move_Å": 3.6, "lesser_sites_passed": 1}, {"top_eV": 1.97, "top_is": "the highest point of a pull or a band, as no saddle converged", "neighbours_at_the_top_Å": "H 1.51, H 1.56, C 1.96, O 2.28, C 2.69", "next_site_eV": 0.54, "neighbours_there_Å": "H 1.53, H 1.54, C 2.03, C 2.10, O 2.60", "guest_moves_Å": 0.8, "film's_largest_move_Å": 2.2}, {"top_eV": 2.63, "top_is": "the highest point of a pull or a band, as no saddle converged", "neighbours_at_the_top_Å": "H 1.53, H 1.53, H 1.99, C 2.04", "next_site_eV": 2.37, "neighbours_there_Å": "H 1.53, H 1.54, C 2.03, H 2.08, H 2.24", "guest_moves_Å": 3.5, "film's_largest_move_Å": 4.5}], "film's_bonds_changed_at_the_end": {"broken": {"C–H": 2}, "made": {"Si–C": 1}}, "lasting_change_in_the_film_eV": 2.19}}, "cell 4": {"search": "7 paths that a learned potential proposed, 229 pulls (61 of them drawing together atoms of the film that had lost a bond) and 20 bands met 261 sites and 33 converged saddles, in 17,673 force calls, of which the last 4,614 gained little or nothing.", "barrier_eV": {"r²SCAN": 2.29, "r²SCAN+rVV10": 2.28, "PBEsol": 2.35, "HSE06": 2.03, "DD-PBE0": 1.75}, "r²SCAN": {"lowest_site": {"film's_bonds_changed": {"broken": {"Si–C": 1, "C–H": 1}}, "neighbours_Å": "H 1.56, C 2.02, C 2.08, Si 2.26", "guest's_Bader_charge_e": -0.17, "cell's_moment_μB": 1.0, "guest's_Hirshfeld_moment_μB": 0.55, "highest_filled_level": {"over_the_film's_valence_edge_eV": 2.31, "share_on_the_guest": 0.38}, "lowest_empty_level": {"over_the_film's_valence_edge_eV": 3.39, "share_on_the_guest": 0.43}, "film's_strain_energy_eV": 8.7, "atoms_within_3.6_Å_of_the_guest_xyz": "H -0.56 1.14 0.91; C -1.84 -0.24 -0.78; C 1.81 -0.36 -0.98; Si -0.21 -1.56 1.62; H 1.60 -1.37 -1.35; H -2.00 0.56 -1.52; H -1.91 -1.22 -1.27; H 1.84 0.34 -1.83; H -2.62 -0.17 -0.01; H 0.88 1.71 2.24; O 0.02 -2.96 0.82; O 0.98 -1.44 2.75; O -1.62 -1.61 2.43; Si 3.41 -0.35 -0.06; O 3.16 -0.65 1.52; H 2.16 2.54 1.34"}, "highest_top": {"distance_from_the_lowest_site_Å": 6.9, "film's_bonds_changed_since_then": {"made": {"Si–C": 1, "C–H": 1}}, "neighbours_Å": "H 1.60, H 1.94, O 2.49", "guest's_Bader_charge_e": 0.06, "cell's_moment_μB": 1.0, "guest's_Hirshfeld_moment_μB": 0.98, "highest_filled_level": {"over_the_film's_valence_edge_eV": 3.02, "share_on_the_guest": 0.69}, "lowest_empty_level": {"over_the_film's_valence_edge_eV": 4.09, "share_on_the_guest": 0.82}, "film's_strain_energy_eV": 1.74, "atoms_within_3.6_Å_of_the_guest_xyz": "H 1.03 -0.81 0.92; H -1.10 -1.10 -1.16; C 1.73 0.28 1.07; O -1.53 1.81 -0.78; H 1.43 0.83 1.96; C -2.18 -0.88 -1.40; H 2.43 -0.47 1.42; H -0.43 -3.02 -0.30; H -2.78 -1.33 -0.61; Si 2.87 1.39 0.07; Si -2.58 0.89 -1.67; O 2.67 1.41 -1.55; H -2.71 -1.04 1.82; H 0.05 2.96 1.75; H -1.43 2.19 2.35; H -2.32 -1.44 -2.32"}, "hops": [{"top_eV": 1.92, "neighbours_at_the_top_Å": "H 1.76, H 1.78, H 2.29, Si 2.59", "next_site_eV": 0.54, "neighbours_there_Å": "H 1.54, H 1.92, C 2.02, H 2.22, O 2.38", "guest_moves_Å": 4.1, "film's_largest_move_Å": 4.5, "lesser_sites_passed": 7}, {"top_eV": 1.48, "neighbours_at_the_top_Å": "H 1.58, C 2.05, H 2.19, Si 2.26", "next_site_eV": 0.22, "neighbours_there_Å": "C 1.99, H 2.06, Si 2.24, H 2.28", "guest_moves_Å": 2.9, "film's_largest_move_Å": 2.8, "lesser_sites_passed": 2}, {"top_eV": 2.21, "top_is": "the highest point of a pull or a band, as no saddle converged", "neighbours_at_the_top_Å": "H 1.72, H 2.24, Si 2.29, C 2.35, O 2.54", "next_site_eV": 0.5, "neighbours_there_Å": "H 1.52, H 1.54, C 2.08, C 2.14, O 2.48", "guest_moves_Å": 3.0, "film's_largest_move_Å": 2.3, "lesser_sites_passed": 2}, {"top_eV": 2.06, "top_is": "the highest point of a pull or a band, as no saddle converged", "neighbours_at_the_top_Å": "H 1.53, H 1.56, C 2.02, O 2.36", "next_site_eV": 0.5, "neighbours_there_Å": "H 1.53, H 1.53, C 2.09, C 2.13, O 2.53", "guest_moves_Å": 0.1, "film's_largest_move_Å": 0.7}, {"top_eV": 2.29, "top_is": "the highest point of a pull or a band, as no saddle converged", "neighbours_at_the_top_Å": "H 1.60, H 1.94, O 2.49", "next_site_eV": 0.49, "neighbours_there_Å": "H 1.55, C 1.98, H 2.05, O 2.16", "guest_moves_Å": 1.1, "film's_largest_move_Å": 3.1, "lesser_sites_passed": 2}, {"top_eV": 1.75, "top_is": "the highest point of a pull or a band, as no saddle converged", "neighbours_at_the_top_Å": "H 1.54, C 2.04, H 2.21, H 2.21, O 2.49, Si 2.56, O 2.61", "next_site_eV": 0.61, "neighbours_there_Å": "H 1.54, H 1.84, C 2.06, O 2.46", "guest_moves_Å": 3.6, "film's_largest_move_Å": 4.5, "lesser_sites_passed": 4}], "film's_bonds_changed_at_the_end": {"broken": {"C–H": 1}, "made": {"Si–C": 1, "C–H": 1}}, "lasting_change_in_the_film_eV": 0.0}}}, "doubts": ["Some of these results are doubtful; see the notes after them."], "notes_on_the_results": {"doubts": ["The highest top in cell 1 is the highest point of a pull or a band, as no saddle converged, so it's rough.", "The highest top in cell 3 is the highest point of a pull or a band, as no saddle converged, so it's rough.", "In cell 3 the guest leaves the film damaged, so a lower way probably exists, which may be a collective one.", "The highest top in cell 4 is the highest point of a pull or a band, as no saddle converged, so it's rough."]}, "run_times": ["further relaxations at one charge, in r²SCAN at the searches' cutoff, in our DFT code, 4 runs (145 atoms): 179 to 242 s each on one H200.", "a stretch of the search for hops, in r²SCAN at the searches' cutoff, in our DFT code, 9 runs (145 atoms): 372 to 4,240 s each on one H200.", "searches for saddles and their ends with a learned potential, and not DFT, 8 runs (145 atoms): 983 to 1,338 s each on one shared H100.", "single points in r²SCAN, with the search for lower states, in our DFT code, 14 runs (144 to 145 atoms): 34 to 685 s each on 8 vCPUs (AMD EPYC).", "single points in r²SCAN, then r²SCAN+rVV10, then PBEsol, with the search for lower states, in our DFT code, 12 runs (145 atoms): 146 to 426 s each on 8 vCPUs (AMD EPYC).", "single points in HSE06, then DD-PBE0, with the search for lower states, in our DFT code, 12 runs (145 atoms): 25 to 59 s each on one H200.", "relaxations of the film with the guest taken out, in r²SCAN at the searches' cutoff, in our DFT code, 4 runs (144 atoms): 341 to 503 s each on 4 vCPUs (AMD EPYC, Intel Xeon).", "saddles from proposed paths, in r²SCAN at the searches' cutoff, in our DFT code, 3 runs (145 atoms): 209 to 617 s each on one H200.", "bands that could complete a lower chain, in r²SCAN at the searches' cutoff, in our DFT code (145 atoms): 140 s on one H100."]}